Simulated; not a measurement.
{"formula": "Ni2AuAl3", "space_group": "P4/mmm", "property": "Bader charges", "method": {"name": "r²SCAN, with Bader's analysis of the density", "program": "our DFT code", "known_error": "In our tests on over 100 crystals, our DFT code's and VASP's mean charges of an element differed by 0.01 e in the median, and by about 0.3 e at most, in perchlorates, where our DFT code's match a calculation with all the electrons."}, "notes": ["Sites are numbered by element in the order of the structure's list, and are given only where an element's atoms differ by 0.05 e or more.", "A Bader charge is not an oxidation state: in a salt it's usually smaller, and in an alloy it also counts how the atoms share the space.", "Our own script averages the atoms' charges, and gives any maximum of the density on a bond between two like atoms of a non-metal or metalloid to those atoms.", "Electrons between the atoms, as in an electride, count as an atom's unless the density has a maximum there.", "The values leave out spin–orbit coupling."], "structure": {"cell": {"a": 2.906, "c": 9.352}, "sites": [["Ni", "2g", 0, 0, 0.3476], ["Au", "1a", 0, 0, 0], ["Al", "1d", 0.5, 0.5, 0.5], ["Al", "2h", 0.5, 0.5, 0.1998]], "relaxed_in": "r²SCAN", "starting_structure": "a calculated one from the Alexandria database"}, "values": {"mean_charges_e": {"Ni": -1.94, "Au": -1.49, "Al": 1.79}, "charges_of_unlike_sites_e": {"Al1": 1.84, "Al2": 1.77}, "mean_basin_volumes_Å3": {"Ni": 18.3, "Au": 22.9, "Al": 6.5}}, "ground_state": {"method": "r²SCAN", "program": "our DFT code", "energy_above_hull_meV_per_atom": 50, "magnetic_order": "none"}, "run_times": {"this_property": ["Our DFT code, r²SCAN single point with Bader charges (6 atoms, 1,152 k-points): 23 s on 4 vCPUs (AMD EPYC)."]}}